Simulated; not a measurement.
{"property": "formation energy and charge levels of a defect in a 2D semiconductor or insulator", "host": "monolayer MoS₂ (2H)", "formula": "MoS2", "defect": "Cl on a site of S beside a vacancy on a site of S across the layer", "symbol": "Cl_S–v_S(across)", "series": ["Atoms on a site of S, beside a vacancy on a site of S across the layer, in monolayer MoS₂, with what is put in changing", "Monolayers with Cl on the site of an anion beside a vacancy on the site of an anion across the layer, with the host changing"], "method": "Plane-wave PAW DFT in our DFT code, on a free-standing monolayer that repeats only in its plane, with no symmetry and no vibrations. r²SCAN+rVV10 made 76 rough relaxations in a cell of 48 sites at one k-point, from different sites, remade bonds, random moves and net spins, and from the lowest neutral shapes among 120 relaxations in the learned potential PET-MAD and in another. r²SCAN+rVV10 relaxed the lowest few at each charge in the main cell of 108 sites at Γ, and HSE06, which has no dispersion here, relaxed the lowest few of those, and each charge's shape at the next. r²SCAN+rVV10 also tried HSE06's lowest. rev-vdW-DF2 relaxed only r²SCAN+rVV10's lowest, or failing that HSE06's. Each of these three functionals has its own lattice, which is held. Forces were brought under 0.025 eV/Å. The charges from −2 to +2 were tried. The screened hybrid is a single point on HSE06's structure. It is r²SCAN with a share of exact exchange that follows the sheet's calculated screening, from 6% at short range to 100% at long range. Spin–orbit coupling is only in the values that name it, which are single points with any moment along the normal. Each listed charge's lowest state in the main cell was tested by our DFT code's search for lower electronic states. A charged cell is corrected to a lone defect by our own form of the dielectric-slab correction (after Komsa and others, Phys. Rev. X 4, 031044), with r²SCAN+rVV10's static polarisabilities and the far atoms' potentials.", "lab_check_and_known_error": "This kind missed its lab check for levels, sites and ionisation energies, and passed it for the type of doping. The levels were measured by tunnelling in Mo and W dichalcogenides on substrates, while these sheets are free, and are themselves uncertain by 0.1 to 0.35 eV. With spin–orbit shifts added, HSE06's one-electron levels missed 21 measured depths by 0.30 eV on average (14% of the gap, against a mark of 10%), mostly by being shallower, and ordered 87% of clearly different pairs rightly. Its charge transition levels missed 12 by 0.29 eV (15%), the screened hybrid's by 0.27 (14%), and both ordered only 55% rightly. HSE06 had the measured type of doping in 24 of 26 cases, and the site, shape or spin in 10 of 14, some of them measured on thicker crystals, and two hosts' ionisation energies missed by 3% on average. Before doubtful measurements were set aside those were 25 of 29, 10 of 15 and, for three hosts, 6%. No formation energy was checked against a measurement. In r²SCAN+rVV10, and mostly in Mo and W dichalcogenides, a cell about twice as large moved formation energies and levels by 0.02 eV on average (under 1% of the mean energy or gap), though a shallow carrier's can move by 0.2. In that functional VASP repeated 49 formation energies to 0.02 eV on average (0.7% of their mean size), and 99 levels to under 0.01 eV (0.3% of the gap). In 59 cases from across this kind, a search with three times the starts found an HSE06 state that was over 0.1 eV lower (4% of a typical gap) at 10 of 195 charges, by up to 0.85 eV, though at none in a Mo or W dichalcogenide.", "definitions": "A defect counts as named while its guests stay near their sites and no other atom leaves its own by most of a bond. Other defects of the same atoms, such as swaps, weren't searched in full. Charge transition levels are thermodynamic, between the lowest shapes and spins found at each charge, and include the weakly screened energy of charging a sheet in vacuum. Of the band gaps, only the screened hybrid's and G₀W₀'s have that energy too, so a level just beyond another method's edge (a negative depth) can be inside a free sheet's gap. The screened hybrid's depths can be a few tenths of an eV too large, as its gap is mostly wider than G₀W₀'s and lacks spin–orbit coupling. A substrate or a dielectric would narrow the gap, and make donors and acceptors shallower. A carrier spreads over the cell if its mean weight on the outer half of the atoms is over 60% of that on all. A charge that is only such a carrier isn't counted, and a method that doesn't hold a charge has no value for its levels. A defect that is positive at mid-gap acts as a donor, and one that is negative as an acceptor, while a neutral one may still be a deep trap. There two charges are given where a level lies within 0.1 eV, and a neutral defect's spread carrier counts as given up. The screening length is 2π times the in-plane polarisability. One-electron levels are Kohn–Sham eigenvalues above that method's valence band, aligned by the far atoms with no charge correction. They're among the ten bands on either side of the last filled one, less those that spread over the cell. Without spin or spin–orbit coupling each holds two electrons. HSE06's solid reservoirs have r²SCAN+rVV10's cells, which are scaled to its own minimum unless they hold layers, chains or molecules. In a limit that is rich in one of the host's elements, the monolayer sets the other's, and no further compound is considered. A method in which the monolayer is unstable against its elements has no such limits. Heights count from the bent sheet, and nearest atoms are in Å from the defect's middle, with z along the normal. Moments are Hirshfeld's. A small v is a vacancy.", "notes": ["At the charge +2, r²SCAN+rVV10 didn't hold a further hole at the defect.", "In HSE06 the level to the charge -2 lies well inside the conduction band, and isn't listed."], "host_values": {"lattice_constants_Å": {"HSE06": [3.15], "r²SCAN+rVV10": [3.172], "rev-vdW-DF2": [3.17]}, "bonds_in_HSE06_Å": {"Mo–S": [2.39]}, "band_gap_eV": {"HSE06": 2.22, "screened hybrid": 2.75, "r²SCAN+rVV10": 1.77, "rev-vdW-DF2": 1.73, "r²SCAN+rVV10 with spin–orbit coupling": 1.73, "G₀W₀ from r²SCAN, on HSE06's structure": 2.49}, "valence_band_from_the_vacuum_eV": {"HSE06": -6.38, "screened hybrid": -6.66, "r²SCAN+rVV10": -6.16, "rev-vdW-DF2": -6.16, "r²SCAN+rVV10 with spin–orbit coupling": -6.12}, "static_screening_length_in_r²SCAN+rVV10_Å": 42.2, "formation_energy_eV_per_formula_unit": {"HSE06": -2.92, "r²SCAN+rVV10": -2.78, "rev-vdW-DF2": -2.68}}, "formation_energy_when_neutral_eV": {"from Cl₂ gas and α-S": {"HSE06": 3.57, "r²SCAN+rVV10": 3.37, "rev-vdW-DF2": 3.4}, "on the two limits": "They are lower bounds, since a guest's own compounds with the host's elements may form first, which can raise them by several eV.", "Mo-rich, with Cl from Cl₂ gas": {"HSE06": 0.64, "r²SCAN+rVV10": 0.59, "rev-vdW-DF2": 0.73}, "S-rich, with Cl from Cl₂ gas": {"HSE06": 3.57, "r²SCAN+rVV10": 3.37, "rev-vdW-DF2": 3.4}}, "energy_to_part_it_into_its_two_neutral_defects_eV": {"HSE06": 0.66, "r²SCAN+rVV10": 0.6, "rev-vdW-DF2": 0.56}, "charge_with_the_Fermi_level_at_mid_gap": {"HSE06": "0", "screened hybrid": "0", "r²SCAN+rVV10": "0", "rev-vdW-DF2": "0"}, "charges_stable_within_the_gap": {"HSE06": [1, 0, -1], "screened hybrid": [1, 0, -1]}, "charge_transition_levels": [{"transition": "(+1/0)", "from_the_vacuum_eV": {"HSE06": -5.63, "screened hybrid": -5.59, "r²SCAN+rVV10": -5.58, "rev-vdW-DF2": -5.53, "r²SCAN+rVV10 with spin–orbit coupling": -5.58}, "above_the_valence_band_eV": {"HSE06": 0.75, "screened hybrid": 1.07, "r²SCAN+rVV10": 0.58, "rev-vdW-DF2": 0.63, "r²SCAN+rVV10 with spin–orbit coupling": 0.55}, "below_the_conduction_band_eV": {"HSE06": 1.47, "screened hybrid": 1.68, "r²SCAN+rVV10": 1.19, "rev-vdW-DF2": 1.09, "r²SCAN+rVV10 with spin–orbit coupling": 1.18}}, {"transition": "(0/-1)", "from_the_vacuum_eV": {"HSE06": -4.56, "screened hybrid": -4.52, "r²SCAN+rVV10": -4.53, "rev-vdW-DF2": -4.49, "r²SCAN+rVV10 with spin–orbit coupling": -4.53}, "above_the_valence_band_eV": {"HSE06": 1.81, "screened hybrid": 2.13, "r²SCAN+rVV10": 1.63, "rev-vdW-DF2": 1.67, "r²SCAN+rVV10 with spin–orbit coupling": 1.6}, "below_the_conduction_band_eV": {"HSE06": 0.41, "screened hybrid": 0.62, "r²SCAN+rVV10": 0.14, "rev-vdW-DF2": 0.06, "r²SCAN+rVV10 with spin–orbit coupling": 0.13}}], "agreement_of_the_methods": "HSE06, r²SCAN+rVV10 and rev-vdW-DF2 agree on the sign of the formation energy from the elements, and span 0.20 eV, or 6% of the largest. HSE06, screened hybrid, r²SCAN+rVV10 and rev-vdW-DF2 agree on its charge at mid-gap. From the vacuum, the 4 functionals' (+1/0) levels span 0.10 eV, or 5% of HSE06's gap. From the vacuum, the 4 functionals' (0/-1) levels span 0.07 eV, or 3% of HSE06's gap.", "states": [{"charge": 1, "method": "HSE06", "net_spin_μB": 0, "structure": "One Cl lies 0.15 Å outwards from a site of S, with 3 Mo at 2.41 Å. A site of S is empty, and around it Mo–Mo is 3.05 Å, against 3.15 Å in the perfect sheet. The two sites are 3.10 Å apart, one above the other.", "Bader_charges_e": ["Cl -0.51"], "one_electron_levels_in_the_gap_eV": {"HSE06": ["1.54 (×2): empty, 71% on Mo, 28% on S"], "r²SCAN+rVV10 with spin–orbit coupling": ["1.00 (×2): empty", "1.05 (×2): empty"]}, "charge_correction_eV": 0.77, "nearest_atoms": ["Cl 0.00 0.00 1.78", "Mo 0.00 -1.76 0.14", "Mo -1.53 0.88 0.14", "Mo 1.53 0.88 0.14", "S 3.04 0.01 -1.47", "S 1.53 2.63 -1.47", "S -1.53 2.63 -1.46", "S 1.51 -2.64 -1.46", "S -3.04 0.01 -1.46", "S -1.51 -2.64 -1.46", "S -1.60 2.72 1.63", "S 3.16 0.03 1.63", "S 1.60 2.72 1.63", "S -3.16 0.03 1.63", "S -1.56 -2.75 1.63", "S 1.56 -2.75 1.63"]}, {"charge": 0, "method": "HSE06", "net_spin_μB": 1, "structure": "One Cl lies 0.15 Å outwards from a site of S, with 3 Mo at 2.41 Å. A site of S is empty, and around it Mo–Mo is 3.04 (×2) and 3.17 Å, against 3.15 Å in the perfect sheet. The two sites are 3.10 Å apart, one above the other.", "largest_moments_μB": ["Mo 0.60", "Mo 0.59", "Mo -0.26", "Mo -0.08"], "Bader_charges_e": ["Cl -0.54"], "one_electron_levels_in_the_gap_eV": {"HSE06": ["0.68: up, filled, 70% on Mo, 29% on S", "1.93: up, empty, 73% on Mo, 26% on S", "0.12: down, filled, 67% on Mo, 33% on S", "1.94: down, empty, 73% on Mo, 26% on S", "2.13: down, empty, 68% on Mo, 31% on S"], "r²SCAN+rVV10 with spin–orbit coupling": ["0.09: filled", "0.79: filled", "1.38: empty", "1.43: empty", "1.57: empty"]}, "nearest_atoms": ["Cl 0.00 0.01 1.79", "Mo 0.00 -1.75 0.13", "Mo -1.59 0.85 0.18", "Mo 1.59 0.85 0.17", "S 1.52 -2.63 -1.46", "S -1.52 -2.63 -1.46", "S -1.54 2.61 -1.44", "S 1.54 2.60 -1.44", "S 3.06 -0.01 -1.46", "S -3.06 -0.01 -1.46", "S 1.56 -2.75 1.63", "S -1.56 -2.75 1.63", "S 1.59 2.74 1.64", "S -1.59 2.74 1.64", "S 3.20 -0.01 1.66", "S -3.20 -0.01 1.66"]}, {"charge": -1, "method": "HSE06", "net_spin_μB": 2, "structure": "One Cl lies 0.15 Å outwards from a site of S, with 3 Mo at 2.42 Å. A site of S is empty, and around it Mo–Mo is 3.12 Å, against 3.15 Å in the perfect sheet. The two sites are 3.10 Å apart, one above the other.", "largest_moments_μB": ["Mo 0.66", "Mo 0.66", "Mo 0.66", "Mo -0.09", "Mo -0.09", "Mo -0.09"], "Bader_charges_e": ["Cl -0.57"], "one_electron_levels_in_the_gap_eV": {"HSE06": ["0.02: up, filled, 65% on Mo, 35% on S", "1.00 (×2): up, filled, 72% on Mo, 27% on S", "0.57: down, filled, 72% on Mo, 26% on S"], "r²SCAN+rVV10 with spin–orbit coupling": ["0.07: filled", "0.44: filled", "1.09: filled", "1.15: filled"]}, "charge_correction_eV": 0.74, "nearest_atoms": ["Cl 0.00 0.00 1.79", "Mo 0.00 -1.80 0.18", "Mo -1.56 0.90 0.18", "Mo 1.56 0.90 0.18", "S 1.53 2.63 -1.45", "S -1.51 -2.64 -1.45", "S -1.53 2.63 -1.45", "S 1.51 -2.64 -1.45", "S 3.04 0.01 -1.45", "S -3.04 0.01 -1.45", "S 1.59 2.76 1.65", "S -1.59 2.76 1.65", "S 1.60 -2.76 1.65", "S 3.19 -0.01 1.65", "S -1.60 -2.76 1.65", "S -3.19 -0.01 1.65"], "next_states_found": [{"higher_by_eV": {"HSE06": 0.17}, "net_spin_μB": 0, "structure": "One Cl lies 0.14 Å outwards from a site of S, with 3 Mo at 2.41 Å. A site of S is empty, and around it Mo–Mo is 3.04 and 3.15 (×2) Å, against 3.15 Å in the perfect sheet. The two sites are 3.10 Å apart, one above the other. Its moments are opposed (a broken-symmetry state), so this isn't a true gap between multiplets."}, {"higher_by_eV": {"HSE06": 0.29}, "net_spin_μB": 0, "structure": "One Cl lies 0.17 Å outwards from a site of S, with 3 Mo at 2.42 Å. A site of S is empty, and around it Mo–Mo is 2.84, 3.14 and 3.17 Å, against 3.15 Å in the perfect sheet. The two sites are 3.10 Å apart, one above the other."}]}], "run_times": ["r²SCAN+rVV10 single point in our DFT code (48 atoms): 16 s on 4 vCPUs (AMD EPYC).", "r²SCAN+rVV10 rough relaxations of the search, up to eight in turn, in our DFT code, 21 runs (47 atoms): 23 to 3,001 s each on 4 vCPUs (AMD EPYC, Intel Xeon).", "relaxations with a learned potential, and not DFT (47 atoms): 8 s on one shared H100.", "relaxations with the learned potential PET-MAD, and not DFT (47 atoms): 62 s on 16 vCPUs (Intel Xeon).", "r²SCAN+rVV10 single point in our DFT code, 6 runs (107 to 108 atoms): 25 to 202 s each on 16 vCPUs (AMD EPYC, AMD EPYC 9755, Intel Xeon).", "r²SCAN+rVV10 relaxation in our DFT code, 10 runs (107 atoms): 38 to 376 s each on 16 vCPUs (AMD EPYC, Intel Xeon, Intel Xeon Platinum 8488C).", "HSE06 single point in our DFT code (108 atoms): 13 s on one H200.", "HSE06 relaxation in our DFT code, 5 runs (107 atoms): 9 to 18 s each on one H200.", "HSE06 relaxation in our DFT code (107 atoms): 458 s on 16 vCPUs (AMD EPYC).", "HSE06 search for a lower electronic state in our DFT code, 4 runs (107 atoms): 764 to 2,496 s each on 16 vCPUs (AMD EPYC 9755, Intel Xeon).", "r²SCAN+rVV10 search for a lower electronic state in our DFT code, 5 runs (107 atoms): 217 to 741 s each on 16 vCPUs (AMD EPYC, AMD EPYC 9755, Intel Xeon).", "screened hybrid single point in our DFT code (108 atoms): 22 s on one H200.", "screened hybrid single point with a search for a lower electronic state in our DFT code, 4 runs (107 atoms): 855 to 5,022 s each on 16 vCPUs (AMD EPYC, AMD EPYC 9755).", "rev-vdW-DF2 single point in our DFT code (108 atoms): 21 s on 16 vCPUs (AMD EPYC).", "rev-vdW-DF2 relaxation with a search for a lower electronic state in our DFT code, 4 runs (107 atoms): 109 to 331 s each on 16 vCPUs (AMD EPYC, AMD EPYC 9755, Intel Xeon).", "r²SCAN+rVV10 spin–orbit single point in our DFT code (108 atoms): 10 s on one H200.", "r²SCAN+rVV10 spin–orbit single point with a search for a lower electronic state in our DFT code, 4 runs (107 atoms): 211 to 611 s each on 32 vCPUs (AMD EPYC, Intel Xeon)."]}